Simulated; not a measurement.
{"formula": "Sr2NiRh", "space_group": "Amm2", "property": "magnetic ground state among collinear orders", "method": {"name": "r²SCAN", "program": "dft", "known_error": "On metals of V to Ni other than oxides and halides in our tests, it told rightly whether a magnet has a net moment or is an antiferromagnet in 82 of 96, made strong magnets' net moments 14% too large on average, and gave moments to 13 of 22 that have no magnetic order. Its competing phases and elements may have used any of our builds. Put on one zero, their energies agreed within 0.13 meV per atom in nine of ten, but about one magnetic run in fifty ended in another state."}, "notes": ["The moments are spins alone, and a site's is that within a sphere whose radius is about 0.4 of its atom's shortest bond.", "Plain r²SCAN's moments in the antiferromagnetic metals that we tested were about right where the measured ones are large, but 1 to 2 μB too high where those are about 2 μB or less. Plain r²SCAN also gives moments, small or large, to many metals that have no magnetic order."], "caution": "Some of these results are doubtful; see the notes after them.", "values": {"magnetic_order": "antiferromagnetic", "kind_of_order_is_decided_in_this_method": true, "net_moment_μB_per_formula_unit": 0.0, "site_moments_μB": {"Ni": [0.49, -0.49], "Rh": [0.29, -0.29]}, "list_of_orders": [{"order": "the ground state's order (spins opposed in all of the Ni–Ni pairs at 4.64 Å and half of the Ni–Rh pairs at 5.46 Å)", "energy_meV_per_magnetic_atom": -6.3}, {"order": "parallel spins", "energy_meV_per_magnetic_atom": 0}, {"order": "spins opposed in none of the Ni–Ni pairs at 4.64 Å and all of the Ni–Rh pairs at 5.46 Å", "energy_meV_per_magnetic_atom": 0.8}]}, "structure": {"cell": {"a": 4.352, "b": 4.64, "c": 10.516}, "sites": [["Sr", "2a", 0, 0, 0], ["Sr", "2b", 0.5, 0, 0.2896], ["Ni", "2a", 0, 0, 0.6848], ["Rh", "2b", 0.5, 0, 0.607]], "relaxed_in": "r²SCAN", "starting_structure": "a calculated one from the Alexandria database"}, "ground_state": {"method": "r²SCAN", "program": "dft", "energy_above_hull_meV_per_atom": 43}, "notes_on_the_results": {"notes": ["By their coarse meshes of k-points, the list's energies can be several meV off.", "The crystal lies 43 meV per atom above another structure of this formula, one from Alexandria in space group R3m.", "Spins are parallel out to 4.35 Å, and opposed in all of the Ni–Ni pairs at 4.64 Å and in all of the Rh–Rh pairs at 4.64 Å. The spins form alternating (011) layers, 4.2 Å apart. DFT often gives a metal weak moments that the real one lacks, so this one's may not be real.", "This is the lowest state found from 11 collinear starts. The list's distances and energies, per Ni or Rh atom, are from rougher runs with fewer k-points, on the structure relaxed from parallel spins. With the full k-points, and relaxed only where that promised a gain, this state lies 7.3 meV per Ni or Rh atom below parallel spins. Relaxing this order promised next to no gain, so its structure is the one to which the parallel start relaxed. The list leaves out the state without moments, which lies at +14.9."]}}